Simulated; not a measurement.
{"fragment": "Cl", "formula": "Cl", "covered_by": "C*, 12 in the cell, or 8.6 a nm²", "face": "Al₃Ta(110)", "about": "Part of a network of reactions for the thermal atomic layer deposition of Al3Ta on itself. The slab was cut from the crystal at rev-vdW-DF2's lattice (a = 3.846, c = 8.550 Å), and is 8.1 Å thick, with its lowest 57% of atoms held and Al outermost. In rev-vdW-DF2 it had the lowest surface energy of 23 endings of 9 low-index faces that aren't polar, each in its smallest cell, at chemical potentials midway between those of the film's equilibria with its two neighbouring solids. In rev-vdW-DF2's tests of this slab with Cl, CO and an adatom, a finer k-mesh than the energies' moved an energy of adsorption by up to 0.01 eV (0.7%), a wider cell (where the site was the same) by 0.01 eV (0.6%), and more held layers by 0.04 eV (2.3%), where the percentages are of those energies' mean size.", "method": "Plane-wave PAW DFT in our DFT code. rev-vdW-DF2 made the structures and vibrations, from starts that learned potentials proposed, and r²SCAN+rVV10, optB88-vdW and RPBE are single points on those structures. optB88-vdW is close kin to rev-vdW-DF2, so their agreement shows little. RPBE has no dispersion, so it binds large fragments too weakly, to the slab and to each other. A star marks what is adsorbed. Energies are electronic, with no zero-point energy unless they say so. PET-MAD ran with D3 dispersion. The slab is Al66Ta18, with its lowest 48 atoms held, in a cell of 1.40 nm² by 25 Å, with a dipole correction. Its k-mesh is 2×2 shifted for structures and 3×3 for energies, which are extrapolated from a Gaussian smearing of 0.2 eV. Each energy had a search for lower electronic states. rev-vdW-DF2's also tested for a magnet, and the other methods have spin only where it found one. In a bond or a structure the slab's atoms are marked (s) and the layer's (l), and z is from the slab's highest atom under the layer alone. Atoms count as bonded within 1.22 times the sum of their covalent radii plus 0.1 Å, and hollows of different stacking aren't told apart. Wavenumbers are with the slab held still, so by the reduced mass the stretch of a bond to one of its atoms is too low, by up to about half where that atom is much the lighter. The layer is held still too, so the stretch of a heavy atom's bond to one of its light atoms can be several times too low. The layer's copies are spectators, and whatever the equation names is added to them. Every structure has that same count, which stay whole on the slab but are arranged anew, and its energy is taken against the layer alone, as its own search arranged it, which needn't be the lowest way. What is added can squeeze the spectators into the rest of a small cell, which can cost more than on a wide face at this coverage. Only a metal atom that is added, bare or in a complex, may bond to spectators, and not if one of its ligands is their like. Any other bond to one counts as another species, and so as another step. Whether such a layer would form, or last at a process's temperature, isn't tested here.", "the_layer_alone_in_rev-vdW-DF2": {"copies_by_their_bonds": {"C to 4 Al and 1 Ta": 6, "C to 3 Al and 1 Ta": 3, "C to 4 Al and 2 Ta": 1, "C to 5 Al and 2 Ta": 1, "C to 5 Al and 1 Ta": 1}, "copies_under_a_slab_atom": 8, "it_rebuilds_the_face": "It moves atoms of the slab by up to about 1.7 Å."}, "known_errors": ["Against 9 binding energies of H, O and small molecules on Ru, Rh and Ir, derived from measurements, the mean absolute error was 0.33 eV (29% of the mean size) in rev-vdW-DF2, 0.49 (43%) in r²SCAN+rVV10, 0.33 (29%) in optB88-vdW and 0.29 (25%) in RPBE. In rev-vdW-DF2, all of them were too strong. RPBE's error is mostly that of NH₃ and two alkanes, which it binds too weakly or not at all. In rev-vdW-DF2, 7 differences between them of over 0.2 eV (0.61 on average) were 25% off, and 100% had the right sign. So rev-vdW-DF2 missed our pass mark (0.2 eV and 25%, with differences under 50% off and 85% right in sign). Trends between faces are barely tested. No measured case had a halogen, a precursor or a large ligand, or was on Mo or a compound.", "That check is of clean faces. Among spectators only two values were checked, water's binding among O on Ru and CO's barrier to burning among O on Rh (with 0.44 of a layer, against the measured 0.5), and the mean absolute error was 0.18 eV (20% of the mean size) in rev-vdW-DF2, 0.33 (37%) in r²SCAN+rVV10, 0.18 (21%) in optB88-vdW and 0.27 (30%) in RPBE. These are too few for a pass.", "A lower arrangement may exist. A fragment that is no step's reactant has seldom had such a start.", "Of 161 random states and tops on covered faces, a search twice as long from another seed found one lower by over 0.1 eV for 29 (18%), by 1.12 eV at most, and only a higher one for 25. It found one for 1 of the 2 that had none.", "In 14 random cases with no spin in the narrower cells, VASP's r²SCAN+rVV10 gave the saddles' heights over their two ends within 0.008 eV of this program's on average (1.0% of their mean size), and 0.04 eV at worst."], "search": "The learned potential PET-MAD relaxed 118 starts, and then 64 changes to the lowest. Some were set aside, as two spectators came within bonding distance (66 starts); one of the slab's atoms left its site (1 start). Another learned potential relaxed the lowest again. DFT relaxed 2 of the proposed structures.", "reaction": "Cl(g) → Cl*", "its_energy_eV": {"covered": {"rev-vdW-DF2": -4.81, "r²SCAN+rVV10": -5.1, "optB88-vdW": -4.82, "RPBE": -4.36, "range": "0.74 eV, 16% of their mean size (0.29 eV without RPBE)", "signs": "agree"}, "clean": {"rev-vdW-DF2": -3.9, "r²SCAN+rVV10": -3.92, "optB88-vdW": -3.9, "RPBE": -3.54}}, "rise_from_the_clean_face_eV": {"rev-vdW-DF2": -0.92, "r²SCAN+rVV10": -1.18, "optB88-vdW": -0.92, "RPBE": -0.82, "range": "0.36 eV, 38% of their mean size (0.26 eV without RPBE)", "signs": "agree"}, "in_rev-vdW-DF2": {"bonded": "Cl to 2 Al", "bonded_on_the_clean_face": "Cl to 2 Al", "bonds_to_the_slab_Å": {"Cl1–Al(s)": [2.32, 2.32]}, "bader_charge_e": "not given, as its basins were doubtful", "work_function_eV": {"the_layer_alone": 4.2, "with_it": 4.12}, "wavenumbers_cm-1": "86 167 260", "to_the_nearest_spectators_Å": ["Cl1–C(l) 3.18", "Cl1–C(l) 3.77", "Cl1–C(l) 3.78"], "structure_Å": "Cl1 0.00 0.00 1.41; Al(s) 1.51 -0.05 -0.36; Al(s) -1.50 0.04 -0.37; C(l) 0.02 -0.02 -1.78; C(l) 2.77 -1.55 -0.63; C(l) -2.76 -1.52 -0.68"}, "notes_on_the_results": {"doubts": ["Cl*, with the layer, moves an atom of the slab by about 1.62 Å, so it doesn't simply lie on the face as that was cut."]}, "run_times": ["a search for a fragment's layers with the learned potential PET-MAD (102 atoms): 2,537 s on 16 vCPUs (AMD EPYC).", "anneals by molecular dynamics, and relaxations with a learned potential, and not DFT (96 atoms): 113 s on one shared H100.", "relaxations with a learned potential, and not DFT, 2 runs (96 to 97 atoms): 2 s each on one shared H100.", "rev-vdW-DF2 relaxation of a slab in our DFT code, 7 runs (96 to 97 atoms): 101 to 190 s each on 16 vCPUs (AMD EPYC, Intel Xeon).", "rev-vdW-DF2 single point on a slab in our DFT code, with a search for lower electronic states, 6 runs (96 to 97 atoms): 31 to 570 s each on 16 vCPUs (AMD EPYC, Intel Xeon).", "a search for a fragment's poses with the learned potential PET-MAD (85 atoms): 75 s on 16 vCPUs (Intel Xeon).", "a search for a fragment's poses among spectators with the learned potential PET-MAD (97 atoms): 693 s on 16 vCPUs (AMD EPYC).", "r²SCAN+rVV10 single point on a slab in our DFT code, with a search for lower electronic states, 3 runs (96 to 97 atoms): 124 to 321 s each on 16 vCPUs (AMD EPYC, Intel Xeon).", "optB88-vdW single point on a slab in our DFT code, with a search for lower electronic states, 3 runs (96 to 97 atoms): 46 to 160 s each on 16 vCPUs (AMD EPYC, Intel Xeon).", "RPBE single point on a slab in our DFT code, with a search for lower electronic states, 3 runs (96 to 97 atoms): 42 to 140 s each on 16 vCPUs (AMD EPYC, Intel Xeon).", "rev-vdW-DF2 force constants of an adsorbate by finite differences in our DFT code (97 atoms): 232 s on 16 vCPUs (Intel Xeon)."]}